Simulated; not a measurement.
{"formula": "RaSrPdF6", "space_group": "Aea2", "property": "spin–orbit splittings at the band edges", "method": {"name": "r²SCAN with spin–orbit coupling", "program": "dft", "known_error": "In our tests on 11 semiconductors with no atom heavier than tellurium, r²SCAN's split-off energies were typically 5% under the measured ones (in Carrier and Wei, arXiv:cond-mat/0403409), while its gaps are usually too narrow, and its spin splittings have had only one test against measurement (Sakano et al., arXiv:1205.3005)."}, "notes": ["The bands, and so the gap, were made self-consistent with spin–orbit coupling, with no atom moved.", "Coordinates of k are in the reciprocal axes of the conventional cell.", "The remaining notes are on the crystal's structure and ground state.", "Nearly all the compounds of Ra from which the hull is built are copies of like elements' compounds, so a missing competing phase is likelier than usual.", "In our tests on compounds of Rh, Ir, Pd, Pt or Au with oxygen or a halogen, the gap in r²SCAN was typically 30 to 50% narrower than HSE06's, which may itself be too wide."], "structure": {"cell": {"a": 6.05, "b": 6.055, "c": 17.212}, "sites": [["Ra", "4a", 0, 0, 0], ["Sr", "4a", 0, 0, 0.3219], ["Pd", "4a", 0, 0, 0.6698], ["F", "8b", 0.1598, 0.1595, 0.5869], ["F", "8b", 0.1639, 0.1636, 0.7513], ["F", "8b", 0.2469, 0.2565, 0.4031]], "relaxed_in": "r²SCAN", "starting_structure": "a guess, made by putting other elements into another crystal's structure, with its cell estimated from like compounds, by learned potentials and a fit to DFT's volumes"}, "values": {"r²SCAN_gap_without_the_coupling_eV": 2.13, "r²SCAN_gap_with_the_coupling_eV": 2.07, "valence_top_at": "near k = (0.5, 0.48, 0.35)", "conduction_bottom_at": "near k = (0.5, 0.48, 0.35)", "valence_spin_splitting_meV": 1, "conduction_spin_splitting_meV": 5}, "ground_state": {"method": "r²SCAN", "program": "dft", "energy_above_hull_meV_per_atom": 26, "magnetic_order": "none"}, "notes_on_the_results": {"notes": ["Without the coupling, neither edge is a threefold level that lies clear of the other bands, so no split-off energy is given.", "Spins at the valence edge: the band's two branches lie within 1 meV of each other. At the zone-boundary point k = (0.5, 0.5, 0.5) the level is fourfold, or nearly, so no one linear coefficient describes it.", "Spins at the conduction edge: the next level's spin isn't opposed to the edge's. The edge and the nearest level with an opposed spin lie 4.7 meV apart. The edge lies 0.188 Å⁻¹ from the zone-boundary point k = (0.5, 0.5, 0.5), where time reversal makes them meet, and 2.0 meV lower than the band there. At that point the level is fourfold, or nearly, so no one linear coefficient describes it. In the directions that were tried, a step of 0.004 Å⁻¹ parts the two levels nearest the gap as an α of up to 0.06 eV Å would, which doesn't count."]}, "run_times": {"this_property": ["r²SCAN+SOC single point with band energies (18 atoms, 36 k-points, with a search for the band edges over many further k-points): 12 min on 16 vCPUs (Intel Xeon)."]}}